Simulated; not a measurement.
{"formula": "CoRhGe2", "space_group": "Pmc2_1", "property": "magnetic moments under pressure", "method": {"name": "r²SCAN, from cells of slightly less and more volume with the shape and atoms relaxed, at 0 K", "program": "dft", "known_error": "In our tests of r²SCAN on three strongly magnetic metals, the net moment's fall with pressure was within 12% of the measured one in two of them, but three times too small in YFe₂, and in 29 crystals whose d ln m/d ln V was 1 or more, another meta-GGA found no magnetic order in half, and typically differed by a factor of two in the rest."}, "notes": ["The remaining notes are on the crystal's structure and ground state.", "r²SCAN puts the magnetic metals Cr, Fe and Co too low in energy beside many of their compounds, so one that has been made can seem unstable, most of all where that element is among its competing phases.", "r²SCAN can give a metal moments that are too large, or that the real one lacks, and can choose the wrong order."], "values": {"log_moment_slope_with_log_volume": 2.43, "hydrostatic_bulk_modulus_GPa": 154}, "structure": {"cell": {"a": 3.159, "b": 6.344, "c": 5.602}, "sites": [["Co", "2a", 0, 0.0449, 0], ["Rh", "2b", 0.5, 0.4452, 0.0042], ["Ge", "2a", 0, 0.3009, 0.3118], ["Ge", "2b", 0.5, 0.1759, 0.6971]], "relaxed_in": "r²SCAN", "starting_structure": "a calculated one from the Open Quantum Materials Database"}, "ground_state": {"method": "r²SCAN", "program": "dft", "energy_above_hull_meV_per_atom": 25, "magnetic_order": "antiferromagnetic"}, "notes_on_the_results": {"notes": ["With 2% less and more volume (steps of 0.02 in ln V), and the shape and atoms relaxed, in the same magnetic order, the pressure changes by +3.22 and −2.96 GPa, which is a bulk modulus of 154 GPa. Each 1% of volume changes a by 0.56%, b by 0.26% and c by 0.17%.", "The integral of the spin density's size, which is 0.33 μB per atom, changes by −4.89% when squeezed and by +4.82% when stretched, so d ln m/d ln V is 2.43."]}, "run_times": {"this_property": ["r²SCAN relaxation in a fixed cell, 8 runs (16 atoms, 396 k-points, spin-polarised): from 54 s (1 step) to 1.7 min (4 steps) on 16 vCPUs (Intel Xeon), summing to 11 min."]}}